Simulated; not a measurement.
{"formula": "Ba2TiS4", "space_group": "I4/mmm", "property": "refractive index and optical absorption", "method": {"name": "r²SCAN+rVV10 by independent particles, moved to HSE06's gap, without excitons, local fields, phonons or spin–orbit coupling", "program": "dft", "known_error": "In our tests on 54 crystals with direct gaps over 1.2 eV, it missed the refractive index measured below the gap by 3% on average, while Abbe numbers were about a quarter too high, and absorption near the edge was often only half the measured."}, "caution": "Some of these results are doubtful; see the notes after them.", "structure": {"cell": {"a": 4.749, "c": 15.67}, "sites": [["Ba", "4e", 0, 0, 0.3576], ["Ti", "2a", 0, 0, 0], ["S", "4c", 0, 0.5, 0], ["S", "4e", 0, 0, 0.1591]], "relaxed_in": "r²SCAN+rVV10", "starting_structure": "a calculated one from the Alexandria database"}, "values": {"refractive_index_at_long_wavelengths": 3.0, "electronic_permittivity": 9.01, "refractive_index_at_589_nm": 3.63, "refractive_index_at_589_nm_by_polarisation": {"across c": 3.75, "along c": 3.39}, "birefringence_at_long_wavelengths": 0.389, "birefringence_at_589_nm": 0.352, "abbe_number": null, "onset_of_direct_absorption_at_1_per_μm_eV": 0.86, "onset_above_band_gap_eV": 0.23, "onset_of_direct_absorption_at_10_per_μm_eV": 1.88, "direct_absorption_at_589_nm_per_μm": 16, "efficiency_of_an_ideal_solar_cell_0.5_μm_thick_by_direct_absorption_percent": 16.8}, "ground_state": {"method": "r²SCAN+rVV10", "program": "dft", "energy_above_hull_meV_per_atom": 18, "magnetic_order": "none"}, "notes_on_the_results": {"notes": ["Every transition is moved up by 0.48 eV, which makes the least direct gap 0.82 eV, as in HSE06. The band gap in HSE06 is 0.63 eV, and without phonons nothing is absorbed between the two.", "The transition across r²SCAN+rVV10's least direct gap, at Γ, is forbidden or nearly so: its Kane energy 2|p|²/m is under 0.01 eV. The first transition at that point whose mean Kane energy is 1 eV or more lies 0.92 eV higher.", "Some polarisation reaches 1 per μm at 0.85 eV, and at 1.75 eV all of them do, a spread of 0.89 eV. By axis, it is first reached at 0.85 eV across c and 1.75 eV along c.", "Up to 8 eV, the mean ε₂, smoothed by 0.1 eV, has peaks of 2.7 at 1.0 eV, 12 at 2.6 eV and 8.2 at 5.9 eV.", "Light of 589 nm lies above the direct gap, so the index there is the real part of a complex one, which we haven't tested and which can change fast with the wavelength. The mean index doesn't rise from 656 nm to 486, where it is 3.54 and 3.52, so it has no Abbe number.", "Sunlight (AM1.5G) offers 61.2 mA/cm² above the band gap of 0.63 eV, of which a film 500 nm thick on a mirror, with no reflection at its front, absorbs 50.9 by direct transitions. With only the radiative loss of a perfect absorber with that gap, a film's efficiency would be 16.8%. That is as uncertain as the absorption near the edge.", "The shift exceeds the gap that it corrects, so the strength of the absorption near the edge is uncertain.", "The onsets share the error of HSE06's gap. In our tests on 27 semiconductors to which it gave under 1 eV, HSE06 missed the measured gap by 0.2 eV on average.", "The remaining notes are on the crystal's structure and ground state.", "The crystal lies 18 meV per atom above another structure of this formula, a measured one (COD 1530516) in space group Pnma.", "In r²SCAN+rVV10, a gap as narrow as this crystal's is often half the real one, or less."]}, "run_times": {"this_property": ["HSE06 single point with band energies, 2 runs (7 atoms, 147 k-points): 13 s (bands at 3 k-points) and 17 s (bands at 5 k-points) on 16 vCPUs (Intel Xeon).", "HSE06 single point (7 atoms, 147 k-points): 14 s on 16 vCPUs (AMD EPYC).", "r²SCAN+rVV10 single point with independent-particle optics (7 atoms, 243 k-points, 76 bands, k·p interpolation between the k-points): 34 s on 4 vCPUs (Intel Xeon).", "r²SCAN+rVV10 single point with independent-particle optics (7 atoms, 243 k-points, 1 k-point for the optics, 25 empty bands): 18 s on 4 vCPUs (Intel Xeon).", "Together these used 15 vCPU-minutes."]}}